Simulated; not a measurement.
{"formula": "Ca2ScUO6", "space_group": "P2_1/c", "property": "refractive index and optical absorption", "method": {"name": "r²SCAN+U by independent particles, moved to HSE06's gap, without excitons, local fields, phonons or spin–orbit coupling", "program": "dft", "known_error": "We have no test on magnets, and in our tests on 54 other crystals with direct gaps over 1.2 eV, it missed the refractive index measured below the gap by 3% on average."}, "notes": ["In a magnet one shift for all transitions is crude, and those within an ion's own shell, which colour many such crystals, are missing. With uranium, spin–orbit coupling could lower the edge by anything from almost nothing to about 1.2 eV, and no value from this spectrum is corrected for that. If p, d or f levels of uranium form a band edge, spin–orbit coupling mixes them, which can brighten a weak or forbidden transition, though not one that parity forbids, and can shrink the spread between polarisations. r²SCAN+U misplaces the f levels of uranium, so the transitions from or to them are unreliable.", "Spin–orbit coupling, which is left out, splits a partly filled f shell, and may change the gap and this spectrum markedly.", "The onsets share the error of HSE06's gap. We have no test on such magnets, and in our tests on four magnetic dioxides of actinides HSE06 missed the measured gap by 0.3 eV on average.", "Coordinates of k are in the reciprocal axes of the conventional cell.", "The remaining notes are on the crystal's structure and ground state.", "The ground state's moments on uranium are the spins alone, without the orbital moments that spin–orbit coupling brings. The real moments on uranium, and their order, may be quite different, or they may vanish.", "In our tests on UO₂, CeO₂ and CeF₃, the gap in r²SCAN+U was about 1 to 3 eV too narrow (against the measured gaps in Chen and Kaltsoyannis, J. Phys. Chem. C 126, 11426, 2022; Lukens et al., Chemical Science, 2023; and Itoh et al., Journal of Luminescence, 2009).", "With spin–orbit coupling a gap in r²SCAN+U is usually too narrow, so it needn't be nearer the real one than the gap without.", "r²SCAN+U can choose the wrong magnetic order, or give one to a crystal that really has none."], "caution": "Some of these results are doubtful; see the notes after them.", "structure": {"cell": {"a": 5.633, "b": 5.831, "c": 9.845, "beta": 124.5}, "sites": [["Ca", "4e", 0.2338, 0.0532, 0.7491], ["Sc", "2a", 0, 0, 0], ["U", "2d", 0.5, 0, 0.5], ["O", "4e", 0.1338, 0.1998, 0.44], ["O", "4e", 0.2386, 0.6975, 0.4377], ["O", "4e", 0.3624, 0.0478, 0.2476]], "relaxed_in": "r²SCAN+U (U = 1 eV on uranium)", "starting_structure": "a calculated one from the Alexandria database"}, "values": {"refractive_index_at_long_wavelengths": 1.99, "electronic_permittivity": 3.95, "refractive_index_at_589_nm": 2.03, "refractive_index_at_589_nm_by_polarisation": {"at 19° from c": 2.02, "along b": 2.03, "at 15° from a": 2.03}, "birefringence_at_long_wavelengths": 0.019, "birefringence_at_589_nm": 0.02, "abbe_number": 37, "onset_of_direct_absorption_at_1_per_μm_eV": 5.53, "onset_above_band_gap_eV": 1.64, "onset_of_direct_absorption_at_10_per_μm_eV": 5.76, "direct_absorption_at_589_nm_per_μm": 0, "efficiency_of_an_ideal_solar_cell_0.5_μm_thick_by_direct_absorption_percent": 0.0}, "ground_state": {"method": "r²SCAN+U", "program": "dft", "energy_above_hull_meV_per_atom": 0, "magnetic_order": "ferromagnetic", "kind_of_order_is_decided_in_this_method": false}, "notes_on_the_results": {"notes": ["Every transition is moved up by 1.28 eV, which makes the least direct gap 3.89 eV, as in HSE06. That is also its band gap.", "The transition across r²SCAN+U's least direct gap, at the zone-boundary point k = (0.5, 0, 0), is forbidden or nearly so: its Kane energy 2|p|²/m is under 0.01 eV. The first transition at that point whose mean Kane energy is 1 eV or more lies 2.04 eV higher.", "Direct absorption that is under 1 per μm, but can still matter in a thick piece, begins at the least direct gap of 3.89 eV.", "Some polarisation reaches 1 per μm at 4.36 eV, but from 4.39 to 5.48 eV none does, and only at 5.58 eV do they all. The first polarisation lies along c and the last at 14° from a, 39° apart. In between, the strongest absorption falls back to 0.00 per μm, at 4.90 eV.", "Up to 11 eV, the mean ε₂, smoothed by 0.1 eV, has peaks of 4.0 at 6.4 eV and 5.3 at 10.2 eV.", "A weaker band lies below the main absorption, and the onset at 1 per μm may be either's.", "The remaining notes are on the crystal's structure and ground state.", "The magnetic order is undecided, since the lowest states are too close to rank with confidence.", "The gap depends on the order: in r²SCAN+U and on the same k-points, another state, with opposed spins and no net moment, has a gap that is 0.14 eV wider."]}, "run_times": {"this_property": ["HSE06 single point with band energies, 2 runs (20 atoms, 36 k-points, bands at 6 k-points, spin-polarised): 6.0 to 7.5 min each on 16 vCPUs (Intel Xeon).", "PBEsol+U single point, 2 runs (20 atoms, 12 k-points, spin-polarised): 17 to 22 s each on 4 vCPUs (Intel Xeon).", "PBEsol+U search for the lowest filling of the orbitals (20 atoms, 12 k-points, spin-polarised, light settings): 3.3 min on 4 vCPUs (Intel Xeon).", "r²SCAN+U single point with independent-particle optics, 2 runs (20 atoms, 160 k-points, spin-polarised): 2.8 min (1 k-point for the optics, 86 empty bands) and 12 min (113 empty bands, k·p interpolation between the k-points) on 16 vCPUs (Intel Xeon).", "Together these used 7.8 vCPU-hours."]}}